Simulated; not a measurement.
{"formula": "V2RuGa", "space_group": "Immm", "property": "magnetocrystalline anisotropy and orbital moments", "method": {"name": "r²SCAN with spin–orbit coupling, in the projected form, by second variation, summed by tetrahedra", "program": "dft", "known_error": "On 20 ferromagnetic metals in our tests, given their measured structures and orders, it had the measured easy direction for 16 and the anisotropy constant within a factor of two for 10, but another order can reverse its sign. r²SCAN has no unique form for spins that can tilt. On 60 random magnets with small cells, in the DFT code but with smearing, older PAW data and coarser k-meshes, the spin–orbit part in its multicollinear form, which we trust less, differed from the projected form's by a median of 21%, and had the other sign for 6. In the projected form, second variation came within 10% of self-consistent runs for 56 of the 58 of those that had both."}, "notes": ["In the calculated order, spins are opposed in all of the V–V pairs at 2.57 Å and in none at 3.06 Å. The real crystal's pattern can be another.", "The anisotropy is for 0 K, and includes the dipolar energy. We haven't tested the orbital moments against measurements."], "caution": "The crystal's structure or ground state is in some doubt; see the notes after the results.", "structure": {"cell": {"a": 3.064, "b": 4.115, "c": 8.557}, "sites": [["V", "4i", 0, 0, 0.239], ["Ru", "2b", 0, 0.5, 0.5], ["Ga", "2d", 0.5, 0, 0.5]], "relaxed_in": "r²SCAN", "starting_structure": "a calculated one from the Alexandria database"}, "values": {"anisotropy_constant_MJ_per_m3": 0.42, "anisotropy_energy_meV_per_magnetic_atom": 0.071, "easy_axis": "a", "hard_axis": "c", "direction_is_clear_of_the_k_point_error": true, "orbital_moments_μB": {"spins along a": {"V": -0.007, "Ru": 0.02}, "spins along b": {"V": -0.018, "Ru": 0.017}}}, "ground_state": {"method": "r²SCAN", "program": "dft", "energy_above_hull_meV_per_atom": 86, "magnetic_order": "antiferromagnetic"}, "notes_on_the_results": {"notes": ["Spin–orbit coupling is added to the collinear state by second variation. In r²SCAN the spin moments within atomic spheres are V ±0.80, Ru ±0.32 μB. The magnetic atoms are taken to be those of V.", "The easiest direction is a. Spins along b cost 0.071 meV per magnetic atom more, and along c, the hardest, 0.120. The barrier between the first two is K = 0.42 MJ/m³, to within about 0.01 from the k-points and how they are summed.", "In meV per magnetic atom, the energy along b less that along a is made of +0.064 from spin–orbit coupling in second variation with smearing, +0.003 from removing the smearing and +0.004 from the dipolar fields between the atoms (without a sample's shape). Half the change in each element's spin–orbit energy is V −0.004, Ru +0.064, Ga +0.000. That splits what two elements cause together equally between them, and would add up to the first part if second order were exact.", "Orbital moments are means over a site's atoms, projected on orthogonalised (Löwdin) atomic orbitals, in second variation, and positive where parallel to the atom's spin.", "The dipolar part is summed over the spin density of the run without spin–orbit coupling. It leaves out each atom's field on itself, taking an atom to be all the points that lie nearest to it.", "In its projected form, r²SCAN sees the spin density only along the direction that is being tested, so a tilt of the spins away from that direction has no exchange field.", "The finest k-mesh has 3,456 points. The directions' energies are summed on it by tetrahedra, which have no smearing but converge more slowly with the k-mesh. The density, the spin and orbital moments and the elements' shares have a Gaussian smearing of 0.1 eV. The PAW data and the cutoff, of 495 eV, are the defaults of the DFT code.", "The remaining notes are on the crystal's structure and ground state.", "DFT often gives a metal weak moments that the real one lacks, so this one's may not be real."]}, "run_times": {"this_property": ["r²SCAN single point (8 atoms, 432 k-points, spin-polarised): 17 s on 4 vCPUs (Intel Xeon).", "NumPy and SciPy, dipolar sum over the spin density: 3 s on 4 vCPUs (Intel Xeon).", "r²SCAN single point with force-theorem magnetic anisotropy, continued from the converged state (8 atoms, 432 k-points, 3,456-point k-mesh for the non-self-consistent bands, spin-polarised): 3.8 min on 4 vCPUs (Intel Xeon).", "Together these used 16 vCPU-minutes."]}}